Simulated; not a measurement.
{"formula": "SrMgTe2", "space_group": "R-3m", "property": "spin–orbit splittings at the band edges", "method": {"name": "r²SCAN with spin–orbit coupling", "program": "dft", "known_error": "In our tests on 11 semiconductors with no atom heavier than tellurium, r²SCAN's split-off energies were typically 5% under the measured ones (in Carrier and Wei, arXiv:cond-mat/0403409), while its gaps are usually too narrow, and its spin splittings have had only one test against measurement (Sakano et al., arXiv:1205.3005)."}, "notes": ["The bands, and so the gap, were made self-consistent with spin–orbit coupling, with no atom moved.", "The crystal has an inversion, which with time reversal keeps every level twofold, so no band's spins are split.", "Coordinates of k are in the reciprocal axes of the conventional cell.", "The remaining notes are on the crystal's structure and ground state.", "The gap in r²SCAN+rVV10 is typically 20 to 30% too narrow, by our tests.", "With spin–orbit coupling a gap in r²SCAN+rVV10 is usually too narrow, so it needn't be nearer the real one than the gap without."], "values": {"r²SCAN_gap_without_the_coupling_eV": 2.21, "r²SCAN_gap_with_the_coupling_eV": 1.98, "valence_top_at": "Γ", "conduction_bottom_at": "zone-boundary point k = (0, 0.5, 1)", "valence_spin_splitting_meV": 0, "valence_spin_splitting_coefficient_α_eV_Å": 0, "conduction_spin_splitting_meV": 0, "conduction_spin_splitting_coefficient_α_eV_Å": 0}, "structure": {"cell": {"a": 4.443, "c": 21.936}, "sites": [["Sr", "3a", 0, 0, 0], ["Mg", "3b", 0, 0, 0.5], ["Te", "6c", 0, 0, 0.2395]], "relaxed_in": "r²SCAN+rVV10", "starting_structure": "a calculated one from the Alexandria database"}, "ground_state": {"method": "r²SCAN+rVV10", "program": "dft", "energy_above_hull_meV_per_atom": 57, "magnetic_order": "none"}, "notes_on_the_results": {"notes": ["Without the coupling, the valence edge at Γ has three levels within 176 meV. With it, the second pair of levels there lies 132 meV lower than the first, and the third 935 meV lower. The closest fit to one threefold level has a split-off energy of 858 meV. That doesn't count as a value, since without the coupling another level lies 871 meV lower, and the coupling here may be strong enough to mingle the two.", "Without the coupling, the conduction edge isn't a threefold level that lies clear of the other bands, so it gets no split-off energy."]}, "run_times": {"this_property": ["r²SCAN single point, 2 runs (4 atoms): 3 s (108 k-points) and 4 s (338 k-points) on 4 vCPUs (AMD EPYC).", "r²SCAN single point with band energies, 2 runs (4 atoms, 108 k-points): 2 s (bands at 8 k-points) and 4 s (bands at 69 k-points) on 4 vCPUs (AMD EPYC).", "r²SCAN+SOC single point with band energies (4 atoms, 108 k-points, with a search for the band edges over many further k-points): 4 s on 16 vCPUs (AMD EPYC).", "Together these used 1.9 vCPU-minutes."]}}